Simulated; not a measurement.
{"material": "amorphous SiO₂/largely crystalline HfO₂ with an oxide layer of 75% Ba and 25% Gd", "family": "dipole layers between amorphous silica and largely crystalline hafnia", "design": {"dopant": "Gd", "codopant": "Ba", "share": 75}, "added_cations_1e14_per_cm2": {"Ba": 5.44, "Gd": 1.81}, "method": "Learned potentials made this structure. NEP89 quenched the two films, and PET-MAD relaxed them, and then, with every mass set to 25 u, melted the middle of the stack at 5000 K, held it at 3200 K for 4.5 ps, cooled it to 1400 K in 9 ps and then to 100 K, and relaxed it. r²SCAN in VASP at 420 eV (PAW, Γ point, dipole correction) then relaxed it for up to 12 steps, towards 0.12 eV/Å. Atoms tagged 0 stayed where the potentials put them, and those tagged 2 moved as one body. A threshold shift is the vacuum step of a blank, which is the same stack with a layer of HfO₂, less this stack's. The learned potential is poor for open 4f shells, so it melted Y in place of Gd, and only the DFT relaxation tells the two apart. There Gd is trivalent, with its 4f electrons held in the core, so their levels are left out of the gap. Our DFT code has no PAW file of Eu, Gd or Yb with 4f in the core, so VASP calculated these cells. The undoped ones are our DFT code's.", "check_against_measurements": "This method missed its check: for six elements, differences between mean shifts were 0.32 V off, where 0.25 was allowed and predicting no change gives 0.44. That supports a large change's direction, and not its size. The other quantities are unchecked. No measured shift was compared for Ba. Measured with Gd alone, in other stacks: about −0.35 V from a cap of unknown dose, though +0.11 V without the gate's silicon overlayer (Caraveo-Frescas et al., Applied Physics Letters, 2012).", "limits": "There is no silicon channel, gate metal or fixed charge, and the layer was put at the interface by hand. The potentials have no explicit long-range electrostatics. PET-MAD's energies favour large dipoles more than r²SCAN's do, so it probably exaggerates differences between layers. The slab's free faces can set its gap. The melt's height is fixed by an assumed volume for each oxide, which the added thickness mostly repeats.", "note": "This is one small glass. Its step scatters from glass to glass by 0.6 to 1.2 V, depending on the layer, so only the mean of many is a prediction. A state's shares are of its weight inside VASP's PAW spheres, and another division would give other shares.", "zero_of_the_shifts": "The blank only adds HfO₂ to HfO₂, which should shift nothing, yet its vacuum step lies 0.26 ± 0.05 V from that of the stack with no layer, for an unknown cause. So the zero of these shifts is unsure by about that much, and those from the blank were mostly more negative than the measured ones.", "threshold_shift_of_all_cells_V": {"mean": -1.005, "standard_error": 0.079, "cells": 126, "mean_from_the_stack_with_no_layer": -0.74}, "r2SCAN": {"vacuum_step_hafnia_less_silica_eV": -1.133, "slab_gap_eV": 4.069, "highest_filled_state_shares": {"Si": 0.0, "O": 0.91, "Hf": 0.09, "Ba": 0.0, "Gd": 0.0}, "lowest_empty_state_shares": {"Si": 0.0, "O": 0.17, "Hf": 0.83, "Ba": 0.0, "Gd": 0.0}, "threshold_shift_V": -0.708, "largest_force_left_eV_per_angstrom": 0.092, "dopants": {"Ba": {"effective_coordination_number": 5.72, "oxygen_bond_angstrom": 2.713, "share_of_its_oxygens_on_Si": 0.66, "share_of_its_oxygens_on_Hf": 0.53}, "Gd": {"effective_coordination_number": 5.08, "oxygen_bond_angstrom": 2.261, "share_of_its_oxygens_on_Si": 0.9, "share_of_its_oxygens_on_Hf": 0.1}}, "Si_O_Si_bridges": 37, "oxygens_on_one_Si": 21, "O_O_bonds": 0}, "structure_from_the_learned_potentials": {"cell_angstrom": [10.5, 10.5, 30.0], "elements": "Si O O O O Si Si O O O Si O Si O O Si Si O Si Si O O O O O O O Si O O Si O O O O O O O Si O Si Si O O Si O Si O O O O Si O O O O Si O O O Si O O Si O O Si O O Si Si Si O O O O Hf O O Hf Hf O O O O O Hf O O O O O Hf O O O Hf O O O O O O Hf O O Hf Hf Hf O O O O O Hf O O Hf Hf Hf O O Hf O O Hf O O O O Hf Hf O O Hf O Hf O Hf Hf O Hf Hf O Ba Ba O O O O Ba O O Ba Gd O Ba O O Ba Gd", "tags": "11111010010010001101010101001101001111001001101010010010000111100101101111211121121112111212112221221111212212122111111222222121212211222212222211111111111111111", "positions_angstrom": [[5.605, 2.358, 14.658], [9.066, 0.751, 10.656], [0.823, 8.96, 14.377], [6.783, 9.633, 12.647], [9.702, 7.547, 16.735], [1.683, 9.349, 6.1], [9.073, 7.107, 9.752], [3.358, 4.165, 8.696], [4.925, 0.256, 5.858], [8.8, 8.737, 9.862], [9.61, 0.079, 6.285], [5.833, 0.377, 8.325], [5.071, 1.889, 10.906], [0.012, 7.313, 8.977], [5.95, 8.423, 5.528], [5.747, 9.278, 8.594], [8.066, 1.934, 10.193], [1.532, 4.308, 13.09], [7.364, 8.308, 6.372], [3.546, 0.285, 15.443], [2.105, 6.207, 7.944], [3.776, 5.659, 12.264], [8.967, 1.576, 6.106], [7.032, 1.997, 13.912], [4.511, 8.769, 7.649], [5.739, 9.103, 10.156], [7.072, 8.589, 7.956], [4.584, 9.181, 6.055], [8.445, 3.214, 11.088], [9.906, 0.805, 14.076], [1.116, 0.447, 8.405], [5.353, 3.392, 11.34], [8.209, 4.13, 6.797], [3.106, 8.949, 5.377], [6.186, 5.482, 13.388], [5.953, 6.426, 10.667], [3.697, 9.203, 15.462], [4.652, 0.456, 11.754], [8.014, 2.541, 7.029], [8.266, 6.064, 8.697], [4.673, 5.03, 13.682], [0.682, 6.831, 7.572], [0.907, 7.991, 6.494], [10.167, 9.285, 11.971], [5.525, 9.559, 11.686], [1.533, 2.036, 8.39], [9.809, 9.832, 10.52], [8.243, 2.182, 8.6], [1.753, 5.057, 10.534], [2.145, 10.183, 7.412], [6.48, 2.259, 6.621], [0.602, 10.48, 14.868], [10.131, 0.107, 7.842], [10.202, 5.732, 6.916], [3.534, 1.003, 16.894], [7.892, 6.78, 6.203], [8.597, 5.654, 7.147], [3.987, 2.076, 7.43], [8.492, 9.428, 5.965], [8.951, 6.458, 11.239], [1.971, 5.472, 12.128], [3.525, 6.745, 9.94], [1.403, 6.933, 12.451], [5.31, 1.259, 7.062], [0.48, 10.253, 5.406], [3.703, 1.87, 9.956], [3.064, 2.584, 8.628], [0.864, 10.255, 9.89], [4.516, 8.244, 12.066], [2.675, 5.5, 9.263], [4.538, 6.811, 11.2], [9.274, 6.005, 16.342], [9.347, 5.777, 14.739], [7.788, 5.836, 17.059], [1.933, 9.293, 22.809], [3.972, 5.758, 14.906], [7.915, 0.109, 13.997], [2.067, 0.728, 14.701], [8.932, 9.293, 22.808], [3.474, 0.598, 18.876], [0.037, 5.681, 19.159], [3.684, 8.967, 24.622], [3.754, 4.352, 21.005], [0.001, 5.246, 17.134], [2.123, 9.62, 18.796], [1.929, 1.32, 22.608], [1.816, 3.387, 20.55], [0.152, 4.799, 21.009], [2.369, 2.248, 19.09], [5.432, 4.041, 22.808], [8.906, 4.229, 19.089], [8.933, 4.045, 22.811], [5.299, 8.804, 20.369], [7.51, 0.074, 15.949], [3.682, 1.274, 24.562], [0.181, 6.526, 24.572], [3.684, 10.406, 23.091], [8.764, 6.873, 19.68], [7.183, 6.525, 24.567], [1.934, 4.045, 22.806], [0.76, 7.48, 19.514], [5.56, 4.409, 19.044], [3.634, 10.076, 20.944], [5.631, 3.202, 20.762], [0.185, 3.715, 24.621], [8.561, 8.77, 14.615], [5.432, 7.82, 24.198], [0.182, 10.408, 23.092], [7.297, 5.573, 19.074], [7.181, 3.715, 24.623], [0.158, 2.267, 20.605], [0.182, 8.968, 24.621], [8.93, 1.321, 22.611], [1.984, 4.938, 19.18], [4.023, 5.856, 19.424], [4.868, 1.818, 19.678], [0.15, 10.408, 16.431], [8.997, 3.204, 20.831], [8.949, 8.782, 20.322], [8.932, 7.821, 24.198], [8.934, 6.572, 22.614], [3.684, 6.525, 24.57], [5.432, 2.569, 24.197], [5.43, 1.32, 22.611], [0.182, 1.275, 24.564], [1.901, 8.768, 20.528], [7.181, 8.966, 24.622], [3.568, 7.52, 20.454], [5.43, 6.568, 22.614], [7.167, 9.442, 20.962], [8.933, 2.57, 24.197], [1.932, 7.822, 24.201], [4.576, 3.417, 13.889], [7.194, 4.747, 21.039], [0.183, 5.16, 23.098], [5.434, 9.291, 22.806], [3.683, 5.158, 23.096], [7.183, 1.274, 24.568], [9.0, 9.374, 16.651], [7.183, 5.157, 23.096], [1.931, 6.572, 22.617], [1.933, 2.57, 24.194], [7.184, 10.408, 23.094], [3.682, 3.716, 24.621], [9.806, 3.399, 13.459], [6.822, 1.456, 17.993], [5.729, 2.887, 16.153], [3.792, 6.283, 17.576], [8.636, 9.642, 18.585], [0.121, 9.692, 21.013], [5.591, 7.393, 15.888], [4.735, 0.953, 14.566], [6.567, 1.38, 10.468], [2.225, 9.548, 12.237], [7.036, 4.855, 11.475], [5.888, 7.032, 19.448], [1.891, 7.872, 16.772], [5.146, 9.767, 18.711], [7.363, 2.188, 20.454], [3.223, 3.814, 16.625], [9.875, 7.52, 13.262]]}, "structure_after_r2SCAN": {"cell_angstrom": [10.5, 10.5, 30.0], "elements": "Si O O O O Si Si O O O Si O Si O O Si Si O Si Si O O O O O O O Si O O Si O O O O O O O Si O Si Si O O Si O Si O O O O Si O O O O Si O O O Si O O Si O O Si O O Si Si Si O O O O Hf O O Hf Hf O O O O O Hf O O O O O Hf O O O Hf O O O O O O Hf O O Hf Hf Hf O O O O O Hf O O Hf Hf Hf O O Hf O O Hf O O O O Hf Hf O O Hf O Hf O Hf Hf O Hf Hf O Ba Ba O O O O Ba O O Ba Gd O Ba O O Ba Gd", "tags": "11111010010010001101010101001101001111001001101010010010000111100101101111211121121112111212112221221111212212122111111222222121212211222212222211111111111111111", "positions_angstrom": [[5.516, 2.195, 14.648], [9.062, 0.737, 10.659], [0.782, 8.823, 14.387], [6.786, 9.565, 12.618], [9.597, 7.357, 16.637], [1.683, 9.349, 6.1], [9.067, 7.089, 9.754], [3.358, 4.165, 8.696], [4.925, 0.256, 5.858], [8.789, 8.72, 9.862], [9.61, 0.079, 6.285], [5.833, 0.377, 8.325], [5.06, 1.849, 10.926], [0.012, 7.313, 8.977], [5.95, 8.423, 5.528], [5.747, 9.278, 8.594], [8.062, 1.923, 10.192], [1.458, 4.214, 12.998], [7.364, 8.308, 6.372], [3.53, 0.063, 15.497], [2.105, 6.207, 7.944], [3.694, 5.574, 12.274], [8.967, 1.576, 6.106], [6.941, 1.859, 13.886], [4.511, 8.769, 7.649], [5.695, 9.053, 10.15], [7.072, 8.589, 7.956], [4.584, 9.181, 6.055], [8.438, 3.187, 11.112], [9.885, 0.672, 14.142], [1.116, 0.447, 8.405], [5.334, 3.338, 11.432], [8.209, 4.13, 6.797], [3.106, 8.949, 5.377], [5.969, 5.406, 13.577], [5.956, 6.349, 10.801], [3.659, 8.978, 15.484], [4.645, 0.406, 11.745], [8.014, 2.541, 7.029], [8.266, 6.064, 8.697], [4.458, 4.859, 13.731], [0.682, 6.831, 7.572], [0.907, 7.991, 6.494], [10.145, 9.25, 11.976], [5.507, 9.498, 11.689], [1.533, 2.036, 8.39], [9.8, 9.816, 10.525], [8.243, 2.182, 8.6], [1.705, 5.052, 10.488], [2.145, 10.183, 7.412], [6.48, 2.259, 6.621], [0.567, 10.324, 14.935], [10.131, 0.107, 7.842], [10.202, 5.732, 6.916], [3.572, 0.741, 16.968], [7.892, 6.78, 6.203], [8.597, 5.654, 7.147], [3.987, 2.076, 7.43], [8.492, 9.428, 5.965], [8.943, 6.44, 11.242], [1.911, 5.414, 12.088], [3.55, 6.704, 9.964], [1.37, 6.876, 12.43], [5.31, 1.259, 7.062], [0.48, 10.253, 5.406], [3.71, 1.869, 9.956], [3.064, 2.584, 8.628], [0.856, 10.244, 9.89], [4.495, 8.188, 12.094], [2.675, 5.5, 9.263], [4.515, 6.741, 11.261], [9.157, 5.808, 16.312], [9.214, 5.564, 14.701], [7.687, 5.624, 17.061], [1.81, 8.931, 22.791], [3.667, 5.525, 14.935], [7.896, 0.005, 14.015], [2.044, 0.561, 14.81], [8.808, 8.931, 22.789], [3.35, 0.285, 18.925], [-0.08, 5.386, 19.152], [3.56, 8.605, 24.603], [3.628, 4.06, 21.001], [-0.122, 5.048, 17.117], [2.026, 9.293, 18.786], [1.806, 0.959, 22.589], [1.684, 3.086, 20.54], [0.021, 4.493, 20.995], [2.227, 1.922, 19.103], [5.309, 3.68, 22.789], [8.789, 3.957, 19.062], [8.81, 3.683, 22.792], [5.178, 8.48, 20.389], [7.543, 0.004, 15.96], [3.559, 0.912, 24.543], [0.058, 6.164, 24.554], [3.561, 10.044, 23.073], [8.64, 6.575, 19.667], [7.06, 6.163, 24.549], [1.81, 3.683, 22.788], [0.624, 7.176, 19.529], [5.45, 4.11, 19.047], [3.505, 9.755, 20.94], [5.51, 2.911, 20.756], [0.062, 3.353, 24.602], [8.476, 8.666, 14.614], [5.309, 7.459, 24.179], [0.058, 10.046, 23.074], [7.185, 5.285, 19.068], [7.058, 3.354, 24.604], [0.03, 1.984, 20.62], [0.058, 8.607, 24.602], [8.807, 0.96, 22.592], [1.853, 4.62, 19.171], [3.92, 5.558, 19.446], [4.704, 1.528, 19.734], [0.093, 10.207, 16.489], [8.87, 2.92, 20.799], [8.836, 8.472, 20.316], [8.808, 7.46, 24.18], [8.81, 6.211, 22.595], [3.561, 6.163, 24.551], [5.309, 2.208, 24.179], [5.307, 0.958, 22.593], [0.059, 0.913, 24.546], [1.778, 8.455, 20.516], [7.057, 8.604, 24.604], [3.44, 7.212, 20.459], [5.307, 6.206, 22.596], [7.052, 9.102, 20.961], [8.809, 2.208, 24.178], [1.808, 7.46, 24.183], [4.446, 3.233, 13.892], [7.087, 4.446, 21.026], [0.06, 4.798, 23.08], [5.31, 8.93, 22.787], [3.56, 4.797, 23.078], [7.06, 0.912, 24.55], [8.926, 9.2, 16.66], [7.06, 4.795, 23.077], [1.808, 6.211, 22.598], [1.809, 2.208, 24.175], [7.06, 10.046, 23.076], [3.559, 3.354, 24.603], [9.807, 3.225, 13.453], [6.61, 1.182, 17.991], [5.636, 2.733, 16.143], [3.684, 5.986, 17.61], [8.519, 9.325, 18.586], [0.004, 9.376, 21.008], [5.477, 7.06, 15.913], [4.689, 0.758, 14.594], [6.557, 1.379, 10.455], [2.191, 9.467, 12.261], [7.012, 4.79, 11.703], [5.764, 6.715, 19.476], [1.815, 7.565, 16.719], [5.03, 9.457, 18.752], [7.234, 1.912, 20.432], [3.095, 3.513, 16.701], [9.813, 7.415, 13.257]]}, "run_times": ["melt and quench of 2 cells with the learned potential PET-MAD, 64 runs (161 atoms): 1,948 to 7,378 s each on 4 vCPUs (AMD EPYC, Intel Xeon).", "r²SCAN relaxation in VASP, 126 runs (161 atoms): 1,208 to 7,001 s each on 16 vCPUs (AMD EPYC, Intel Xeon).", "HSE06 single point in VASP, 4 runs (161 atoms): 1,937 to 2,268 s each on 16 vCPUs (AMD EPYC)."]}